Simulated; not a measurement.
{"formula": "MgIn2Sn6", "space_group": "C2/m", "property": "plasma frequency and Fermi velocity", "method": {"name": "r²SCAN", "program": "The DFT code and BoltzTraP2 26.3.1", "known_error": "In our tests on 28 metals, its plasma frequencies missed the measured ones by 13% in the median and were mostly too high, most of all in the magnets Fe and FeSn, at 1.7 and 2.6 times the measured."}, "notes": ["The sums over the Fermi surface are at 300 K, without spin–orbit coupling. The plasma frequency is Drude's, unscreened. All electrons are taken to have one mean free path λ, which isn't calculated. Correlations that make electrons heavier are left out."], "caution": "Some of these results are doubtful; see the notes after them.", "values": {"plasma_frequency_eV": 0.89, "rms_fermi_velocity_1e5_m_per_s": 4.16, "resistivity_times_mean_free_path_1e-16_ohm_m2": 286, "lowest_plasma_frequency_eV": 0.78, "highest_plasma_frequency_eV": 0.96, "resistivity_times_mean_free_path_along_best_axis_1e-16_ohm_m2": 256, "resistivity_times_mean_free_path_along_worst_axis_1e-16_ohm_m2": 340}, "structure": {"cell": {"a": 13.286, "b": 9.466, "c": 4.75, "beta": 90.35}, "sites": [["Mg", "2a", 0, 0, 0], ["In", "4i", 0.3015, 0, 0.1782], ["Sn", "4i", 0.1862, 0, 0.6798], ["Sn", "8j", 0.0667, 0.2644, 0.7413]], "relaxed_in": "r²SCAN", "starting_structure": "a calculated one from the Alexandria database"}, "ground_state": {"method": "r²SCAN", "program": "dft", "energy_above_hull_meV_per_atom": 68, "magnetic_order": "none"}, "notes_on_the_results": {"notes": ["The plasma frequency is 0.96 eV along b, 0.90 at 27° from the normal to the ab plane and 0.78 at 7° from [10−1], with a root mean square of 0.89. On their own k-mesh, these sums have 0.057 states per eV and atom at the Fermi level.", "The resistivity times λ is 256 × 10⁻¹⁶ Ω m² along b, 274 at 22° from the normal to the ab plane and 340 at 2° from [10−1], with a harmonic mean of 286.", "These figures aren't quite converged: between the two densest k-meshes that were used, the lowest, the middle and the highest plasma frequency differ by 0.04, 0.04 and 0.03 eV, and their root mean square by 4%.", "A check of the slopes at some points suggests that the interpolation makes the plasma frequency about 4% too low.", "In this method it has few carriers, whose number rests on a slight overlap of the bands, so these figures are only rough.", "The remaining notes are on the crystal's structure and ground state.", "The ground state's bands, in r²SCAN, touch or overlap only slightly, and that functional can close a real gap."]}, "run_times": {"this_property": ["r²SCAN single point with band energies, 16 runs (9 atoms, 80 k-points): from 9 s (bands at 194 k-points) to 2.0 min (bands at 2,277 k-points) on 16 vCPUs, summing to 10 min.", "BoltzTraP2, band interpolation and Boltzmann transport, 4 runs (9 atoms, 6 bands): from 2 s (74 irreducible k-points) to 10 s (1,479 irreducible k-points) on 4 vCPUs (AMD EPYC), summing to 19 s.", "BoltzTraP2, band interpolation and Boltzmann transport, 2 runs (9 atoms, 6 bands): 41 s (4,075 irreducible k-points) and 6.5 min (11,384 irreducible k-points) on 32 vCPUs (AMD EPYC).", "Together these used 6.6 vCPU-hours."]}}